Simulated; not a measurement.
{"formula": "LiSrBi", "space_group": "Pnma", "property": "Seebeck coefficient against doping and temperature", "of": {"carriers": "electrons"}, "method": {"name": "Boltzmann equation at a constant relaxation time, on r²SCAN's bands with spin–orbit coupling and without rVV10", "program": "The DFT code and BoltzTraP2 26.3.1", "known_error": "In our tests on 18 doped crystals with gaps under 1 eV in r²SCAN, it missed 76 measured coefficients by 24 μV/K in the median, and nine in ten by under 100. Our checks add no k-points between the lines that a note describes, so a value can occasionally be off by several times what they show, above all where many bands cross near an edge, as in a supercell."}, "notes": ["The undoped values hang on the gap, and the coefficient above all on the assumption that electrons and holes have the same relaxation time. At 300 K they hold only for a perfect crystal, since a real one's defects can outnumber so few carriers.", "Each mass is that of one parabolic band with as many electrons and the same conductivity or Seebeck coefficient. Those are of the electrons alone, and count the undoped crystal's own among them.", "The values without an axis are for grains of all orientations side by side.", "While one sign of carrier conducts, the coefficient depends on how the relaxation time changes with energy, and not on its length. The second set of values has scattering in proportion to the density of states, which in doped crystals missed measurements by more, nearly always falling short, and sometimes had the wrong sign.", "Doping only moves the Fermi level in the static crystal's bands, which is crude at 10²¹ per cm³. Phonon drag and polarons are left out, and whether the crystal can be so doped or so heated isn't calculated.", "The remaining notes are on the crystal's structure and ground state.", "The ground state's two gaps alone don't show whether spin–orbit coupling has inverted the bands.", "Without spin–orbit coupling, the gap in r²SCAN+rVV10 of a compound of Pb, Bi or Po can be far wider than the real one, as it is in PbTe and Bi₂Te₃.", "With spin–orbit coupling a gap in r²SCAN+rVV10 is usually too narrow, unless the bands are inverted, so it needn't be nearer the real one than the gap without."], "caution": "Some of these results are doubtful; see the notes after them.", "structure": {"cell": {"a": 8.148, "b": 4.894, "c": 8.594}, "sites": [["Li", "4c", 0.1589, 0.25, 0.0753], ["Sr", "4c", 0.0038, 0.25, 0.7077], ["Bi", "4c", 0.276, 0.25, 0.4062]], "relaxed_in": "r²SCAN+rVV10", "starting_structure": "a calculated one from the Materials Project"}, "values": {"net_doping_per_cm3": [1e+18, 1e+19, 1e+20, 1e+21], "seebeck_coefficient_microvolt_per_K": {"300 K": [-479, -286, -133, -41], "600 K": [-384, -398, -218, -78], "900 K": [-7, -318, -270, -107]}, "seebeck_coefficient_with_scattering_by_density_of_states_microvolt_per_K": {"300 K": [-414, -217, -60, -18], "600 K": [74, -297, -137, -34], "900 K": [233, 29, -181, -51]}, "seebeck_coefficient_by_axis_microvolt_per_K": {"a": {"300 K": [-490, -296, -138, -43], "600 K": [-162, -399, -222, -82], "900 K": [156, -192, -272, -112]}, "b": {"300 K": [-465, -271, -117, -39], "600 K": [-478, -381, -202, -73], "900 K": [-152, -365, -257, -100]}, "c": {"300 K": [-542, -349, -175, -44], "600 K": [-377, -442, -250, -84], "900 K": [16, -326, -293, -114]}}, "conductivity_over_relaxation_time_1e18_per_ohm_m_s": {"300 K": [0.061, 0.61, 5.9, 47], "600 K": [0.077, 0.57, 5.5, 46], "900 K": [0.47, 0.66, 5.0, 42]}, "conductivity_over_relaxation_time_by_axis_1e18_per_ohm_m_s": {"a": {"300 K": [0.029, 0.3, 3.0, 25], "600 K": [0.052, 0.29, 2.9, 25], "900 K": [0.44, 0.42, 2.7, 23]}, "b": {"300 K": [0.13, 1.3, 11, 71], "600 K": [0.13, 1.0, 9.4, 68], "900 K": [0.56, 1.0, 8.2, 63]}, "c": {"300 K": [0.025, 0.27, 3.7, 46], "600 K": [0.053, 0.38, 4.1, 44], "900 K": [0.4, 0.54, 4.2, 41]}}, "undoped_seebeck_coefficient_microvolt_per_K": {"300 K": 247, "600 K": 86, "900 K": 46}, "undoped_seebeck_coefficient_with_scattering_by_density_of_states_microvolt_per_K": {"300 K": 667, "600 K": 343, "900 K": 241}, "undoped_seebeck_coefficient_by_axis_microvolt_per_K": {"a": {"300 K": 631, "600 K": 293, "900 K": 190}, "b": {"300 K": -381, "600 K": -161, "900 K": -97}, "c": {"300 K": 445, "600 K": 144, "900 K": 71}}, "undoped_conductivity_over_relaxation_time_1e18_per_ohm_m_s": {"300 K": 0.00029, "600 K": 0.06, "900 K": 0.48}, "undoped_conductivity_over_relaxation_time_by_axis_1e18_per_ohm_m_s": {"a": {"300 K": 0.00039, "600 K": 0.067, "900 K": 0.48}, "b": {"300 K": 0.00029, "600 K": 0.067, "900 K": 0.55}, "c": {"300 K": 0.00017, "600 K": 0.046, "900 K": 0.41}}, "undoped_carriers_of_each_sign_per_cm3": {"300 K": 1500000000000000.0, "600 K": 3.8e+17, "900 K": 3.4e+18}, "fermi_level_above_the_conduction_band_bottom_eV": {"300 K": [-0.08, -0.01, 0.08, 0.28], "600 K": [-0.21, -0.1, 0.04, 0.27], "900 K": [-0.28, -0.2, -0.02, 0.25]}, "conductivity_mass_in_electron_masses": {"300 K": [0.46, 0.46, 0.48, 0.59], "600 K": [0.5, 0.5, 0.51, 0.62], "900 K": [0.55, 0.55, 0.56, 0.67]}, "seebeck_mass_in_electron_masses": {"300 K": [0.9, 0.91, 1.1, 1.4], "600 K": [1.1, 1.1, 1.2, 1.3], "900 K": [null, 1.2, 1.3, 1.3]}, "highest_power_factor_over_relaxation_time_1e10_W_per_m_K2_s": {"300 K": 11, "600 K": 32, "900 K": 53}, "doping_at_that_power_factor_per_cm3": {"300 K": 2e+20, "600 K": 4e+20, "900 K": 5e+20}, "seebeck_coefficient_at_that_power_factor_microvolt_per_K": {"300 K": -99, "600 K": -129, "900 K": -149}, "with_a_coefficient_of_at_least_100_microvolt_per_K": {"highest_power_factor_over_relaxation_time_1e10_W_per_m_K2_s": {"300 K": 11}, "doping_at_that_power_factor_per_cm3": {"300 K": 2e+20}, "seebeck_coefficient_at_that_power_factor_microvolt_per_K": {"300 K": -101}}, "gap_of_these_bands_eV": 0.44}, "ground_state": {"method": "r²SCAN+rVV10", "program": "dft", "energy_above_hull_meV_per_atom": 0, "magnetic_order": "none"}, "notes_on_the_results": {"notes": ["The undoped crystal's own electrons and holes change the coefficient by 10 μV/K or more up to 10¹⁸ per cm³ at 600 K and up to 10¹⁹ at 900 K, and the second set's often at heavier doping and lower temperature too. Those values hang on the gap, and on giving electrons and holes the same relaxation time. r²SCAN usually makes a gap too narrow. HSE06 gives these bands a gap of 0.49 eV.", "The bands have a gap of 0.44 eV, against a gap of 0.94 eV without spin–orbit coupling.", "Within 0.3 eV of their bottom, the conduction bands have minima at Γ (one valley) and at the zone-boundary point k = (0, 0.5, 0.5) (one valley, shared by 2 bands, 0.06 eV higher). Here k is in the reciprocal axes of the conventional cell. Valleys with a barrier of under 15 meV between them count as one. Where two bands cross, the interpolation can make the crossing look like a valley.", "The sums count the calculated bands' states within 1.2 eV of the band edges, with BoltzTraP2's limit on the Fermi function's argument (fd._FD_XMAX) set to 60. For the second set, our script finds the mean squared velocity at each energy in bins of 0.005 meV, on up to eight randomly shifted k-meshes.", "BoltzTraP2 interpolated the bands from 652 k-points that symmetry leaves distinct, and misses further points near the edges by about 1 meV. The crystal's lattice planes lie up to 8.6 Å apart, so each k-point near a band edge was put on a line of 16 across the zone, at right angles to those planes. As a check, the sums were repeated with lines of half as many, and with a Fourier series that is smoother from one line to the next, each time with other random shifts. That changes the given tables of Seebeck coefficients and conductivities by 4% or less, with a coefficient's size taken as at least 86 μV/K and at most 500. A Seebeck mass is also null where the coefficient is under 10 μV/K in size.", "The highest power factor is sought among the dopings of 10¹⁷ to 10²¹ per cm³ that give the coefficient the carriers' own sign, and leave the Fermi level within 0.5 eV of the gap. At 300 K its coefficient is under 100 μV/K in size, so the carriers' own conduction of heat would leave a poor thermoelectric.", "The remaining notes are on the crystal's structure and ground state.", "Only estimates put some other structures of this formula higher, so one may still be lower. They rest partly on a stored DFT result in the DFT code's r²SCAN, shifted by a fit to the scale of the DFT code's r²SCAN+rVV10, and partly on a structure that a learned potential relaxed, and DFT didn't."]}, "run_times": {"this_property": ["r²SCAN single point, 2 runs (12 atoms): 11 s (45 k-points) and 28 s (128 k-points) on 4 vCPUs (Intel Xeon).", "r²SCAN single point with band energies (12 atoms, 72 k-points, bands at 87 k-points): 10 s on 16 vCPUs (AMD EPYC).", "r²SCAN single point with band energies (12 atoms, 72 k-points, bands at 4 k-points): 13 s on 4 vCPUs (AMD EPYC).", "r²SCAN+SOC single point with band energies, 4 runs (12 atoms, 54 k-points): from 17 s (bands at 14 k-points) to 56 s (bands at 90 k-points) on 16 vCPUs (Intel Xeon), summing to 2.4 min.", "r²SCAN+SOC single point with band energies, 2 runs (12 atoms, 54 k-points, bands at 230 k-points): 76 s to 5.0 min each on 16 vCPUs (Intel Xeon).", "BoltzTraP2, band interpolation and Boltzmann transport, 3 runs (12 atoms, 8 bands): from 14 s to 33 s (both of those: 652 irreducible k-points) on 4 vCPUs (AMD EPYC), summing to 73 s.", "BoltzTraP2, band interpolation and search for valleys (12 atoms, 8 bands, 198 irreducible k-points): 6 s on 4 vCPUs (AMD EPYC).", "Together these used 2.5 vCPU-hours."]}}